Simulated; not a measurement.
{"series": "Mo adatoms at steps of Al", "what_changes": "the step", "about": "These values are gathered from the members' own records, and the series may have further members that aren't given here. A pair of members is compared in the methods that have both. The methods disagree on it if two put it in opposite orders, each by more than any stated margin, and it's otherwise too close to tell if one is within that margin. Signs are counted likewise. A percentage is null where the mean size is within the margin. Agreement between methods doesn't show that they're right.", "quantities": [{"quantity": "energy at the step's foot, from the terrace, in eV", "methods_and_checks": ["Plane-wave PAW in the DFT code. Sites and paths were searched on a learned potential that was corrected to each member's first method, and were converged in every semilocal one, while any hybrid's values are single points. The steps lie only four to six rows apart, and wider terraces weren't tried. That, the slab's thinness and its k-mesh can each move a small value by a large part of itself. It is negative where the step's foot binds the adatom more strongly than the terrace does. It wasn't checked against measurements."], "members": [{"member": "a B step (with a triangular microfacet) of Al(111)", "note": "Its own record lists a doubt, and the adatom is only metastable on the surface.", "r²SCAN+rVV10": -1.45, "PBEsol": -1.57, "RPBE": -1.39}, {"member": "an A step (with a square microfacet) of Al(111)", "note": "Its own record lists a doubt, and the adatom is only metastable on the surface.", "r²SCAN+rVV10": -1.521, "PBEsol": -1.596, "RPBE": -1.434}], "agreement": {"margin": 0.02, "all methods": {"on_each_member's_sign": {"agree": 2, "disagree": 0}, "on_each_pair's_order": {"agree": 1, "disagree": 0}}, "PBEsol against r²SCAN+rVV10": {"on_each_member's_sign": {"agree": 2, "disagree": 0}, "on_each_pair's_order": {"agree": 1, "disagree": 0}, "mean_difference": -0.0975, "mean_absolute_difference_as_percent_of_the_mean_size": 6.6, "mean_absolute_difference_in_changes_between_members_as_percent_of_their_mean_size": 63.4}, "RPBE against r²SCAN+rVV10": {"on_each_member's_sign": {"agree": 2, "disagree": 0}, "on_each_pair's_order": {"agree": 1, "disagree": 0}, "mean_difference": 0.0735, "mean_absolute_difference_as_percent_of_the_mean_size": 4.9, "mean_absolute_difference_in_changes_between_members_as_percent_of_their_mean_size": 38.0}}}, {"quantity": "adsorption energy at the step's foot, in eV", "methods_and_checks": ["Plane-wave PAW in the DFT code. Sites and paths were searched on a learned potential that was corrected to each member's first method, and were converged in every semilocal one, while any hybrid's values are single points. The steps lie only four to six rows apart, and wider terraces weren't tried. That, the slab's thinness and its k-mesh can each move a small value by a large part of itself. An adsorption energy is from the clean slab and the free atom, and is negative where the atom binds. Against 26 measured adsorption energies of metal atoms, nearly all on metals, r²SCAN+rVV10's median error is 26% (0.53 eV; always guessing the measured median gives 15%), and it binds too strongly in 21. That misses our mark of 10%."], "members": [{"member": "a B step (with a triangular microfacet) of Al(111)", "note": "Its own record lists a doubt, and the adatom is only metastable on the surface.", "r²SCAN+rVV10": -4.014, "PBEsol": -5.246, "RPBE": -4.037}, {"member": "a close-packed step of Al(100)", "note": "Its own record lists a doubt, and the adatom is only metastable on the surface.", "r²SCAN+rVV10": -3.886, "PBEsol": -5.009, "RPBE": -3.831}, {"member": "an A step (with a square microfacet) of Al(111)", "note": "Its own record lists a doubt, and the adatom is only metastable on the surface.", "r²SCAN+rVV10": -4.14, "PBEsol": -5.3, "RPBE": -4.107}], "agreement": {"margin": 0.02, "all methods": {"on_each_member's_sign": {"agree": 3, "disagree": 0}, "on_each_pair's_order": {"agree": 3, "disagree": 0}}, "PBEsol against r²SCAN+rVV10": {"on_each_member's_sign": {"agree": 3, "disagree": 0}, "on_each_pair's_order": {"agree": 3, "disagree": 0}, "mean_difference": -1.17, "mean_absolute_difference_as_percent_of_the_mean_size": 29.2, "mean_absolute_difference_in_changes_between_members_as_percent_of_their_mean_size": 42.9}, "RPBE against r²SCAN+rVV10": {"on_each_member's_sign": {"agree": 3, "disagree": 0}, "on_each_pair's_order": {"agree": 3, "disagree": 0}, "mean_difference": 0.0217, "mean_absolute_difference_as_percent_of_the_mean_size": 0.9, "mean_absolute_difference_in_changes_between_members_as_percent_of_their_mean_size": 30.7}}}]}